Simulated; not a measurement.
{"formula": "ZnFeSnF6", "space_group": "C2", "property": "refractive index and optical absorption", "method": {"name": "r²SCAN+U by independent particles, moved to HSE06's gap, without excitons, local fields, phonons or spin–orbit coupling", "program": "dft", "known_error": "We have no test on magnets, and in our tests on 54 other crystals with direct gaps over 1.2 eV, it missed the refractive index measured below the gap by 3% on average."}, "notes": ["In a magnet one shift for all transitions is crude, and those within an ion's own shell, which colour many such crystals, are missing.", "The onsets share the error of HSE06's gap. In our tests on 44 magnetic insulators of 3d metals, HSE06 missed the measured gap, mostly an edge of absorption, by 0.7 eV on average, and was usually too wide.", "Coordinates of k are in the reciprocal axes of the conventional cell.", "The remaining notes are on the crystal's structure and ground state.", "In our tests on five chlorides and bromides, the gap in r²SCAN with a U was up to 1.5 eV too narrow. We have tested no fluoride, whose gap may be several eV too narrow.", "r²SCAN+U can choose the wrong magnetic order, or give one to a crystal that really has none."], "caution": "Some of these results are doubtful; see the notes after them.", "values": {"refractive_index_at_long_wavelengths": 1.68, "electronic_permittivity": 2.83, "refractive_index_at_589_nm": 1.72, "refractive_index_at_589_nm_by_polarisation": {"along b": 1.71, "at 38° from c": 1.72, "at 37° from a": 1.72}, "birefringence_at_long_wavelengths": 0.01, "birefringence_at_589_nm": 0.013, "abbe_number": 25, "onset_of_direct_absorption_at_1_per_μm_eV": 4.69, "onset_above_band_gap_eV": 1.31, "onset_of_direct_absorption_at_10_per_μm_eV": 4.95, "direct_absorption_at_589_nm_per_μm": 0, "efficiency_of_an_ideal_solar_cell_0.5_μm_thick_by_direct_absorption_percent": 0.1}, "structure": {"cell": {"a": 5.347, "b": 9.553, "c": 5.071, "beta": 90.33}, "sites": [["Zn", "2a", 0, 0, 0], ["Fe", "2a", 0, 0.6714, 0], ["Sn", "2b", 0, 0.3464, 0.5], ["F", "4c", 0.1396, 0.8428, 0.7823], ["F", "4c", 0.1766, 0.5092, 0.7669], ["F", "4c", 0.1854, 0.1474, 0.7973]], "relaxed_in": "r²SCAN+U (U = 2.5 eV on Fe)", "starting_structure": "a calculated one from the Alexandria database"}, "ground_state": {"method": "r²SCAN+U", "program": "dft", "energy_above_hull_meV_per_atom": 59, "magnetic_order": "ferromagnetic", "kind_of_order_is_decided_in_this_method": false}, "notes_on_the_results": {"notes": ["Every transition is moved up by 0.55 eV, which makes the least direct gap 3.52 eV, as in HSE06. The band gap in HSE06 is 3.38 eV, and without a phonon or the flip of a spin nothing is absorbed between the two.", "The transition across r²SCAN+U's least direct gap, at the zone-boundary point k = (0, 0, 0.5), is forbidden or nearly so: its Kane energy 2|p|²/m is under 0.01 eV. The first transition at that point whose mean Kane energy is 1 eV or more lies 1.19 eV higher.", "Direct absorption that is under 1 per μm, but can still matter in a thick piece, begins at the least direct gap of 3.52 eV.", "Some polarisation reaches 1 per μm at 3.98 eV, but from 4.12 to 4.67 eV none does, and only at 4.91 eV do they all. The first polarisation lies along b and the last along b, 0° apart. In between, the strongest absorption falls back to 0.37 per μm, at 4.63 eV.", "Up to 11 eV, the mean ε₂, smoothed, has peaks of 2.9 at 5.5 eV, 3.0 at 6.3 eV, 2.2 at 8.7 eV and 1.6 at 10.1 eV.", "A weaker band lies below the main absorption, and the onset at 1 per μm may be either's.", "The remaining notes are on the crystal's structure and ground state.", "The magnetic order is undecided, since the lowest states are too close to rank with confidence.", "The gap depends on the order: in r²SCAN+U and on the same k-points, another state, with opposed spins and no net moment, has a gap that is 0.09 eV wider."]}, "run_times": {"this_property": ["HSE06 single point (9 atoms, 4×4×4 k-mesh, spin-polarised): 39 s on 16 vCPUs (AMD EPYC).", "r²SCAN+U single point with independent-particle optics, 2 runs (9 atoms, 320 k-points, spin-polarised): 53 s (1 k-point for the optics, 20 empty bands) and 3.4 min (34 empty bands) on 16 vCPUs (AMD EPYC).", "Together these used 78 vCPU-minutes."]}}